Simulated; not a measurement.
{"subject": "cubic BN with Cd on 1.56% of the B sites (1.3×10²¹ cm⁻³)", "series": ["Dopants on 1.56% of the B sites of cubic BN (1.3×10²¹ cm⁻³)", "Cd on B in cubic BN"], "host": {"name": "cubic BN", "space_group": "F-43m", "conventional_vectors_ang": {"a": [3.61, 0.0, 0.0], "b": [0.0, 3.61, 0.0], "c": [0.0, 0.0, 3.61]}, "about": "Its lattice was relaxed beforehand in our DFT code, with r²SCAN.", "conduction_edge_at": "X", "valence_edge_at": "Γ"}, "cell": {"about": "One neutral dopant in a periodic cell with the undoped lattice, so the dopants form an ordered array, all of them substitutional, with no pairs, clusters or compensating defects. It doesn't show whether so much can be dissolved, or how much of it would be active in a real sample. In particular, one neutral dopant can't form a negative DX centre by taking another's electron.", "formula": "B63N64Cd", "nearest_dopants_apart_ang": 10.2, "vectors_ang": [[0.0, 7.219, 7.219], [7.219, 0.0, 7.219], [7.219, 7.219, 0.0]]}, "structure": {"method": "r²SCAN in VASP 6.6.1 (our patched build), on a k-mesh of 3×3×3, through Γ, with our own optimiser. PBEsol first relaxed 6 starts with no symmetry in a cell of 64 atoms: the dopant on its site, with its neighbours moved out or in, with a bond broken in either of two ways, and shaken. r²SCAN then relaxed the lowest few there, each with the symmetry that it nearly had, and the best once more with no symmetry and a bond stretched. The lowest, and up to three others that might be lower at this concentration, were then relaxed in this cell. A form with less symmetry is taken only if it's lower by about 0.03 eV. In r²SCAN, a dopant whose valence differs from the replaced atom's began with a moment, and unless one is given lost it, or was lower without it. A hybrid's own relaxation, which wasn't run, might trap a carrier that this leaves free.", "site": "B site, beside 4 N", "point_group": "-43m", "keeps_the_site's_symmetry": true, "dopant's_move_ang": 0.0, "bonds_ang": ["N 1.926", "N 1.926", "N 1.926", "N 1.926"], "moment_bohr_magnetons": 1.0, "the_replaced_atom's_bonds_ang": ["N 1.563", "N 1.563", "N 1.563", "N 1.563"], "atoms_near_the_dopant_ang": ["Cd 0.000 0.000 0.000", "N 1.112 -1.112 -1.112", "N 1.112 1.112 1.112", "N -1.112 -1.112 1.112", "N -1.112 1.112 -1.112", "B 1.848 1.848 0.031", "B -1.849 -1.849 0.031", "B 1.848 0.031 1.849", "B -0.031 -1.849 1.848", "B -1.849 0.031 -1.849", "B -0.031 1.848 -1.849", "B 0.031 1.848 1.849", "B -1.849 -0.031 1.848", "B -1.849 1.848 -0.031", "B 0.031 -1.849 -1.849", "B 1.848 -0.031 -1.849", "B 1.848 -1.849 -0.031", "N 2.711 0.899 -0.899", "N -0.899 -2.711 -0.899", "N 2.711 -0.899 0.899", "N 0.899 -2.711 0.899", "N -0.899 -0.899 -2.711", "N 0.899 0.899 -2.711", "N 0.899 -0.899 2.711", "N 0.899 2.711 -0.899", "N -2.711 -0.899 -0.899", "N -0.899 0.899 2.711", "N -0.899 2.711 0.899", "N -2.711 0.899 0.899", "B 0.000 0.000 3.612", "B 0.000 3.612 0.000", "B -3.612 0.000 0.000", "B 3.612 0.000 0.000", "B 0.000 -3.612 0.000", "B 0.000 0.000 -3.612", "N 2.743 2.743 0.906", "N -2.743 -2.743 0.906", "N 2.743 0.906 2.743", "N -0.906 -2.743 2.743", "N -2.743 0.906 -2.743", "N -0.906 2.743 -2.743", "N 0.906 2.743 2.743", "N -2.743 -0.906 2.743", "N -2.743 2.743 -0.906", "N 0.906 -2.743 -2.743", "N 2.743 -0.906 -2.743", "N 2.743 -2.743 -0.906"]}, "lattice_strain": {"method": "r²SCAN in VASP 6.6.1 (our patched build): the doped cell's stress, less the undoped cell's and corrected for the plane waves' cutoff and the forces left on its atoms, over the host's stiffness. This is the strain that would free the cell, to first order, averaged over the dopant's orientations. It includes the free carriers' own effect. The bands below are at the undoped lattice, and the gap's further change is the undoped host's under this strain, in r²SCAN.", "known_error": "Against measured lattices, for 17 dopants in Si, Ge, diamond, GaAs, GaSb and two oxides, the median error in the strain over the dopants' density was 0.25 Å³, or 9%, with every sign right, which passed our check. In those oxides, Nb's in SrTiO₃ was 1% too large, and Sn's in In₂O₃ 37% too small. It has no layered host.", "mean_linear_strain_percent": 0.697, "linear_strain_over_the_dopants'_density_ang3": 5.25, "gap's_further_change_eV": -0.027}, "bands": {"method": "Each method is a self-consistent run in VASP 6.6.1 (our patched build) on the structure above, with a Gaussian smearing of 0.08 eV and no spin–orbit coupling. Our own script unfolds its orbitals by projecting them on the host's Bloch states. A doped cell's band edge is where most of the weight of the host's edge state has gone, so the dopant's own states may lie in the gap beyond it. Where the dopant splits degenerate states, an edge or valley is the mean of those that fold onto one k-point of the cell. Changes are from the same cell with no dopant, and an edge's own shift is against the mean potential at the cores of the host's atoms beyond the dopant's neighbours. A share on an atom is that of the weight within all the atoms' spheres. Carriers count as free where over half of their orbital (or 35%, if that gives a whole number of them) lies on the host's few states nearest the edge, or nearly all on its nearest dozen, and the edge itself holds some. Two filled orbitals that share one such state evenly count as one. The plane waves reach 430 eV, with the PAW files B_GW, Cd_GW and N_GW. Levels are from the doped cell's valence edge, and their ranges are over the k-points that were run. The dopant's own are the states with over a quarter of their weight on it, within the energies that were looked at. For these levels, an edge that isn't well defined is taken as the undoped cell's, aligned by the potential at the cores, or, in a cell with no free carriers or partly filled band, as its lowest empty level, if that is higher.", "known_error": "Which of a dopant's carriers are bound, and its own levels, weren't checked against measurements, and one dopant in a cell can't be a mixture of charge states. Mo on 6.25% of In₂O₃'s In sites has no free electrons here in HSE06, though measured Mo-doped films have 2 to 5×10²⁰ cm⁻³. In our tests on F in ZnO and Al in Si, a cutoff of 620 eV with finer grids moved the meta-GGAs' change of gap, Fermi level and mass by at most 1%. For Al in 54 atoms of Si, a finer k-mesh moved HSE06's by 3%, 1% and under 1%. The array's shape matters. For 147 dopants in two shapes of cell, scaled to one concentration, r²SCAN's change of gap differed by a median of 0.012 eV (28% of it), and for one in ten by over 0.04 eV, or more than its own size.", "HSE06, a screened hybrid": {"k_mesh": "2×2×2, through Γ", "spin": "It was started with a moment, and the array's moments are all parallel. An edge's level is the two spins' mean.", "outcome": "It gives no free carriers to the host's bands. The Fermi level lies in a partly filled band of the dopant's own making.", "moment_bohr_magnetons": {"cell": 1.0, "in_the_dopant's_sphere": 0.14, "in_its_neighbours'": 0.48}, "undoped_gap_eV": 5.786, "conduction_edge": {"shift_eV": 0.079, "weight_kept_percent": 96, "on_the_dopant_percent": 2.9, "minority_spin_over_majority_eV": 0.006}, "valence_edge": {"note": "It isn't well defined, since the dopant spreads its weight over levels that lie well apart.", "split_in_the_majority_spin_between": [{"shift_eV": -0.253, "weight_percent": 64}, {"shift_eV": 0.455, "weight_percent": 31}]}, "valence_band_at_the_level_that_one_hole_for_each_dopant_would_reach": {"slope_over_the_undoped_band's": 0.89, "at_each_pair_of_k_points": [0.89, 0.88, 0.89, 0.9], "with_only_the_seven_nearest_put_down_to_the_array": 0.93, "with_the_array's_own_slowing": 0.79, "weight_kept_percent": 72, "on_the_dopant_percent": 2.7, "mostly_in_its_shell": "p", "on_the_replaced_atom_when_undoped_percent": 0.3}, "impurity_bands_in_the_gap": [{"spin": "majority", "range_at_its_few_k_points_eV": [0.22, 0.46], "on_the_dopant_percent": 17, "on_its_neighbours_percent": 38, "can_hold_electrons": 2}, {"spin": "minority", "range_at_its_few_k_points_eV": [0.31, 1.08], "on_the_dopant_percent": 25, "on_its_neighbours_percent": 48, "can_hold_electrons": 1}, {"spin": "minority", "range_at_its_few_k_points_eV": [0.88, 1.09], "on_the_dopant_percent": 20, "on_its_neighbours_percent": 43, "can_hold_electrons": 2}], "energies_looked_at_eV": [-1.3, 9.4], "notes": ["Its k-mesh is too coarse to give a wide band's mean level or filling, and may part one such band into several entries."]}, "r²SCAN, a meta-GGA": {"k_mesh": "6×6×6, through Γ", "spin": "It was started with a moment, and the array's moments are all parallel. An edge's level is the two spins' mean.", "outcome": "It gives no free carriers to the host's bands. The Fermi level lies in a partly filled band of the dopant's own making.", "moment_bohr_magnetons": {"cell": 1.0, "in_the_dopant's_sphere": 0.14, "in_its_neighbours'": 0.46}, "undoped_gap_eV": 4.991, "conduction_edge": {"shift_eV": 0.081, "weight_kept_percent": 96, "on_the_dopant_percent": 3.0, "minority_spin_over_majority_eV": 0.006}, "valence_edge": {"note": "It isn't well defined, since the dopant spreads its weight over levels that lie well apart.", "split_in_the_majority_spin_between": [{"shift_eV": -0.225, "weight_percent": 69}, {"shift_eV": 0.524, "weight_percent": 26}]}, "valence_band_at_the_level_that_one_hole_for_each_dopant_would_reach": {"slope_over_the_undoped_band's": 0.88, "at_each_pair_of_k_points": [0.86, 0.86, 0.88, 0.9], "with_only_the_seven_nearest_put_down_to_the_array": 0.91, "with_the_array's_own_slowing": 0.77, "weight_kept_percent": 75, "on_the_dopant_percent": 2.3, "mostly_in_its_shell": "p", "on_the_replaced_atom_when_undoped_percent": 0.2}, "impurity_bands_in_the_gap": [{"spin": "minority", "mean_eV": 0.32, "range_eV": [0.13, 0.85], "filled_percent": 98, "on_the_dopant_percent": 24, "on_its_neighbours_percent": 46, "can_hold_electrons": 1}, {"spin": "majority", "mean_eV": 0.41, "range_eV": [0.31, 0.52], "filled_percent": 100, "on_the_dopant_percent": 18, "on_its_neighbours_percent": 40, "can_hold_electrons": 2}, {"spin": "minority", "mean_eV": 0.75, "range_eV": [0.66, 0.85], "filled_percent": 51, "on_the_dopant_percent": 20, "on_its_neighbours_percent": 42, "can_hold_electrons": 2}], "energies_looked_at_eV": [-1.3, 8.6]}, "TASK, a meta-GGA made for band gaps": {"k_mesh": "6×6×6, through Γ", "spin": "It was started with a moment, and the array's moments are all parallel. An edge's level is the two spins' mean.", "outcome": "It gives no free carriers to the host's bands. The Fermi level lies in a partly filled band of the dopant's own making.", "moment_bohr_magnetons": {"cell": 1.0, "in_the_dopant's_sphere": 0.14, "in_its_neighbours'": 0.47}, "undoped_gap_eV": 5.445, "conduction_edge": {"shift_eV": 0.089, "weight_kept_percent": 96, "on_the_dopant_percent": 3.1, "minority_spin_over_majority_eV": 0.003}, "valence_edge": {"note": "It isn't well defined, since the dopant spreads its weight over levels that lie well apart.", "split_in_the_majority_spin_between": [{"shift_eV": -0.231, "weight_percent": 68}, {"shift_eV": 0.516, "weight_percent": 28}]}, "valence_band_at_the_level_that_one_hole_for_each_dopant_would_reach": {"slope_over_the_undoped_band's": 0.88, "at_each_pair_of_k_points": [0.87, 0.87, 0.88, 0.9], "with_only_the_seven_nearest_put_down_to_the_array": 0.92, "with_the_array's_own_slowing": 0.77, "weight_kept_percent": 73, "on_the_dopant_percent": 2.6, "mostly_in_its_shell": "p", "on_the_replaced_atom_when_undoped_percent": 0.2}, "impurity_bands_in_the_gap": [{"spin": "minority", "mean_eV": 0.28, "range_eV": [0.07, 0.84], "filled_percent": 98, "on_the_dopant_percent": 24, "on_its_neighbours_percent": 46, "can_hold_electrons": 1}, {"spin": "majority", "mean_eV": 0.4, "range_eV": [0.29, 0.52], "filled_percent": 100, "on_the_dopant_percent": 18, "on_its_neighbours_percent": 39, "can_hold_electrons": 2}, {"spin": "minority", "mean_eV": 0.74, "range_eV": [0.63, 0.84], "filled_percent": 51, "on_the_dopant_percent": 20, "on_its_neighbours_percent": 42, "can_hold_electrons": 2}], "energies_looked_at_eV": [-1.3, 9.0]}, "LAK, a meta-GGA made for gaps and bonding": {"k_mesh": "6×6×6, through Γ", "spin": "It was started with a moment, and the array's moments are all parallel. An edge's level is the two spins' mean.", "outcome": "It gives no free carriers to the host's bands. The Fermi level lies in a partly filled band of the dopant's own making.", "moment_bohr_magnetons": {"cell": 1.0, "in_the_dopant's_sphere": 0.15, "in_its_neighbours'": 0.47}, "undoped_gap_eV": 5.527, "conduction_edge": {"shift_eV": 0.068, "weight_kept_percent": 96, "on_the_dopant_percent": 2.9, "minority_spin_over_majority_eV": 0.003}, "valence_edge": {"note": "It isn't well defined, since the dopant spreads its weight over levels that lie well apart.", "split_in_the_majority_spin_between": [{"shift_eV": -0.222, "weight_percent": 71}, {"shift_eV": 0.58, "weight_percent": 24}]}, "valence_band_at_the_level_that_one_hole_for_each_dopant_would_reach": {"slope_over_the_undoped_band's": 0.87, "at_each_pair_of_k_points": [0.85, 0.84, 0.87, 0.9], "with_only_the_seven_nearest_put_down_to_the_array": 0.89, "with_the_array's_own_slowing": 0.76, "weight_kept_percent": 77, "on_the_dopant_percent": 2.0, "mostly_in_its_shell": "p", "on_the_replaced_atom_when_undoped_percent": 0.3}, "impurity_bands_in_the_gap": [{"spin": "minority", "mean_eV": 0.41, "range_eV": [0.23, 0.93], "filled_percent": 98, "on_the_dopant_percent": 25, "on_its_neighbours_percent": 47, "can_hold_electrons": 1}, {"spin": "majority", "mean_eV": 0.47, "range_eV": [0.38, 0.58], "filled_percent": 100, "on_the_dopant_percent": 19, "on_its_neighbours_percent": 41, "can_hold_electrons": 2}, {"spin": "minority", "mean_eV": 0.83, "range_eV": [0.74, 0.93], "filled_percent": 51, "on_the_dopant_percent": 21, "on_its_neighbours_percent": 43, "can_hold_electrons": 2}], "energies_looked_at_eV": [-1.3, 9.1]}, "agreement": "The methods agree on the number of free carriers."}, "run_times": ["PBEsol relaxation of a doped cell in VASP, 6 runs (64 atoms): 156 to 247 s each on 8 vCPUs (AMD EPYC, Intel Xeon).", "r²SCAN relaxation of a doped cell in VASP (64 atoms): 409 s on 8 vCPUs (AMD EPYC).", "r²SCAN relaxation of a doped cell in VASP, 2 runs (64 to 128 atoms): 878 to 1,861 s each on 32 vCPUs (AMD EPYC, Intel Xeon).", "r²SCAN stress of the doped cell in VASP (128 atoms): 997 s on 32 vCPUs (AMD EPYC).", "r²SCAN stress of the undoped cell in VASP (128 atoms): 703 s on 32 vCPUs (AMD EPYC).", "r²SCAN bands of the doped cell in VASP (128 atoms): 1,718 s on 32 vCPUs (AMD EPYC).", "r²SCAN bands of the undoped cell in VASP (128 atoms): 524 s on 32 vCPUs (AMD EPYC).", "TASK bands of the doped cell in VASP (128 atoms): 1,787 s on 32 vCPUs (AMD EPYC).", "TASK bands of the undoped cell in VASP (128 atoms): 874 s on 32 vCPUs (AMD EPYC).", "LAK bands of the doped cell in VASP (128 atoms): 2,287 s on 32 vCPUs (AMD EPYC).", "LAK bands of the undoped cell in VASP (128 atoms): 734 s on 32 vCPUs (Intel Xeon).", "HSE06 bands of the doped cell in VASP (128 atoms): 16,025 s on 32 vCPUs (AMD EPYC).", "HSE06 bands of the undoped cell in VASP (128 atoms): 5,650 s on 32 vCPUs (AMD EPYC)."]}